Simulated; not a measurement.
{"subject": "A step of wet etching: the Si–Si bond of Si(SiH₃)F₂–SiH₃, attacked in water by F⁻, with 2 further water molecules", "context": "The cluster is a free molecule that stands for one site of silicon, with no lattice to hold it. The etchant is met in ammonium fluoride and buffered HF. Clusters and etchants are crossed systematically, so this needn't be a workable etch, and one step's rate isn't a film's etch rate.", "cluster_smiles": "F[Si:1](F)([SiH3])[SiH3:2]", "etchant_smiles": "[F-:3]", "numbered_atoms": "1 is the centre, 2 leaves it, and 3 or an atom like it attacks. Protons on N, O, S and halogens are free to move, so the names are of the starting forms.", "total_charge": -1, "method": {"search": "A learned potential (OrbMol-v2), with a correction for the solvent that we fitted to DFT, searched at random for the complexes, intermediates and saddles, with protons passing directly or by way of the other molecules. It kept only paths on which the named etchant breaks the named bond, though a water may bind the centre too, and which leave the cluster's other bonds whole. So an attack by another of the molecules, on another bond or on a capping group may be faster. Most of that search ran on a quicker network that we taught to copy the potential, which then refined the lowest. All structures are closed shells, so no path by way of radicals, or of the solid's own electrons and holes, was searched.", "structures_and_vibrations": "B3LYP-D4 in PySCF, in a C-PCM continuum of water with SMD's radii (but at least 2 Å for metals), then converged the lowest candidates, followed each saddle downhill to both its ends by relaxations in short steps, and gave the vibrations, by differences of its forces. Its basis is def2-SVP on H to F, and def2-TZVP on heavier atoms without the main groups' f functions, with diffuse functions on N, chalcogens and halogens. Every structure, vibration and energy here is from DFT or beyond. ", "energies": "Final energies are single points by PySCF, in the def2-TZVPD basis with density fitting, in SMD's continuum of water at 25 °C, with SMD18's radii for Br and I and at least 2 Å for each metal. Elements past Kr have def2's scalar-relativistic core potentials, and there is no other relativity, no spin–orbit coupling and no counterpoise correction. The second continuum is C-PCM, with 1.2 times the van der Waals radii (1.32 Å for H, and at least 2.4 Å for metals) and no surface tensions. The values in a vacuum are on the same structures. There most ions with two or more negative charges don't bind their last electrons, which only the basis holds in. CCSD(T) is a composite estimate of its basis limit in a vacuum, with ωB97M-V's solvation energy added: Hartree–Fock in quadruple zeta, MP2's correlation extrapolated from triple and quadruple zeta (both by PySCF), and Psi4's DLPNO-CCSD(T) less its local MP2 in triple zeta, with its normal cut-offs, but for a tight one on pairs and looser ones on triples. The bases are jun-cc-pV(n+d)Z for H, B to F and Al to Cl, cc-pwCVnZ for the d block, and aug-cc-pwCVnZ less its highest diffuse shell for the heavier p block, with core potentials from Cu on. The d block's outer cores and the heavier p block's d shells are correlated, and other cores are frozen. On 14 small reactions of ours, the local approximation was 0.014 eV (0.6% of their mean size) from canonical CCSD(T) on average, and at most 0.04 eV (3%), and bound every complex a little too weakly.", "charges_and_bond_orders": "Charges, Wiberg's bond orders (both in intrinsic atomic orbitals) and frontier levels are ωB97M-V's in SMD. Atoms are numbered by their lines in that point's own structure, and angles are in degrees.", "free_energies": "A free energy adds to each method's energy the zero-point and thermal terms of a rigid rotor and harmonic oscillator, with Grimme's free-rotor entropy for soft modes, at 1 mol/L. Each state is the lowest arrangement that was found for it, with no symmetry number or entropy of conformers, so values are for one bond. Changes of conformer and of hydrogen bonds, the moves of protons away from an intermediate's centre or within the reactants' and products' complexes, and a metal's uptake of water are all taken to be fast.", "barriers_and_rates": "The barrier is the largest rise in free energy along the path, from the separate reactants, their complex, or any intermediate that is reached before that rise's top. B3LYP-D4, with estimated thermal terms, judges which minima off the path are so reached. But where such a minimum seemed deep enough to raise the barrier, and its way in lay within about 30 kJ/mol of that top, ωB97M-V at 25 °C settles it for all methods. Every method's barrier is along the path that is lowest by ωB97M-V, which needn't be its own lowest. Rates are Eyring's, with no tunnelling or recrossing. The continuum is that of pure water at 25 °C at every temperature, which is a rough stand-in for a hot or concentrated bath, and its own entropy is counted in the energy. Bringing molecules together costs a gas's entropy here, so a barrier from the separate reactants probably grows too fast with temperature, by roughly 15 kJ/mol in 100 K, and these rates give no reliable activation energy."}, "known_errors": "These calculations missed their check against measurements, in every method. On 31 measured rates of molecules in water, ωB97M-V's barriers are 13 kJ/mol (17%) off on average, which is over a hundredfold in rate. It orders 49 of 53 clearly different pairs of molecules' rates rightly, but its differences are about as far off as the measured ones are large. Against 19 etch rates of Si, Ge and their compounds, each taken as one site's barrier, it's 27 kJ/mol (30%) off, and orders only 16 of 21 clear pairs rightly, so it doesn't predict selectivities. Its 22 activation energies are 30 kJ/mol (51%) too low on average. No molecule tested an oxidation, fluoride's attack on Si, or any bond of Si or Ge but Si–O, and nothing tested HfO₂, ZrO₂, a low-k film or any III–V compound but AlN. For Si–Si and Si–H bonds, ωB97M-V's barriers are 4 kJ/mol (5%) off on average against five etch rates of silicon, in baths with no oxidant. In our own tests, three new searches in place of the one, with an earlier and less thorough way of following them up, moved 102 barriers by 4 kJ/mol (6%) on average, 13 of them by over 10, and by at most 26. Converging and vibrating the structures again in a triple-zeta basis on every atom moved 21 smaller cases' barriers by 1.2 kJ/mol (1.4%) on average, and by at most 4. The forces leave out the grid's response. Adding it, on a finer grid, moved 34 structures' free energies by 0.3 kJ/mol on average (0.4% of a typical barrier), and by at most 3.", "separate_reactants": {"about": "The zero of every level is the cluster alone at 1 mol/L, and the etchant together with its waters at 1 mol/L, each in the continuum.", "cluster": {"centre": "Si2", "centre's_charge": 1.17, "centre's_neighbours": [{"atoms": "Si2–Si5", "group": "SiH₃, which leaves", "length_ang": 2.356, "bond_order": 0.94, "charge": 0.35}, {"atoms": "Si2–F1", "group": "F", "length_ang": 1.63, "bond_order": 0.62, "charge": -0.58, "hydrogen_bonds_accepted": 0, "angle_from_the_leaving_atom": 108}, {"atoms": "Si2–F3", "group": "F", "length_ang": 1.63, "bond_order": 0.62, "charge": -0.58, "hydrogen_bonds_accepted": 0, "angle_from_the_leaving_atom": 108}, {"atoms": "Si2–Si4", "group": "SiH₃", "length_ang": 2.356, "bond_order": 0.94, "charge": 0.35, "angle_from_the_leaving_atom": 120}], "highest_filled_eV": -9.652, "lowest_empty_eV": 0.825}, "etchant_with_its_waters": {"molecules": "F⁻ + 2 H₂O", "highest_filled_eV": -10.877, "imaginary_modes_counted_as_real_per_cm": ["32i"]}}, "mechanism": "associative: the centre takes a new group, and the bond breaks afterwards", "lowest_path_found": [{"point": "the reactants' complex", "molecules": "Si₃H₆F₂ + F⁻ + 2 H₂O", "free_energy_at_25_C_kJ_per_mol": {"ωB97M-V": 18.4, "PBE0-D3(BJ)": 22.9, "r²SCAN-D4": 19.1, "LC-ωPBE-D3(BJ)": 22.4, "CCSD(T)": 25.4, "ωB97M-V in C-PCM": 16.3}, "energy_without_thermal_terms_by_ωB97M-V_kJ_per_mol": -36.6, "centre": "Si2", "centre's_charge": 1.15, "centre's_neighbours": [{"atoms": "Si2–Si5", "group": "SiH₃, which leaves", "length_ang": 2.344, "bond_order": 0.94, "charge": 0.35}, {"atoms": "Si2–F1", "group": "F", "length_ang": 1.637, "bond_order": 0.61, "charge": -0.59, "hydrogen_bonds_accepted": 0, "angle_from_the_leaving_atom": 112}, {"atoms": "Si2–F3", "group": "F", "length_ang": 1.662, "bond_order": 0.56, "charge": -0.62, "hydrogen_bonds_accepted": 0, "angle_from_the_leaving_atom": 103}, {"atoms": "Si2–Si4", "group": "SiH₃", "length_ang": 2.346, "bond_order": 0.94, "charge": 0.36, "angle_from_the_leaving_atom": 124}]}, {"point": "saddle 1", "what": "Between the two ends of its descents, Si2–F6 forms.", "unstable_mode_per_cm": "117i", "that_mode_mostly_changes": ["Si2–F6"], "free_energy_at_25_C_kJ_per_mol": {"ωB97M-V": 21.7, "PBE0-D3(BJ)": 29.2, "r²SCAN-D4": 19.8, "LC-ωPBE-D3(BJ)": 30.1, "CCSD(T)": 27.9, "ωB97M-V in C-PCM": 23.5}, "energy_without_thermal_terms_by_ωB97M-V_kJ_per_mol": -31.2, "centre": "Si2", "centre's_charge": 1.2, "centre's_neighbours": [{"atoms": "Si2–Si5", "group": "SiH₃, which leaves", "length_ang": 2.37, "bond_order": 0.9, "charge": 0.29}, {"atoms": "Si2–F1", "group": "F", "length_ang": 1.631, "bond_order": 0.61, "charge": -0.59, "hydrogen_bonds_accepted": 0, "angle_from_the_leaving_atom": 101}, {"atoms": "Si2–F3", "group": "F", "length_ang": 1.631, "bond_order": 0.61, "charge": -0.59, "hydrogen_bonds_accepted": 0, "angle_from_the_leaving_atom": 101}, {"atoms": "Si2–Si4", "group": "SiH₃", "length_ang": 2.339, "bond_order": 0.93, "charge": 0.37, "angle_from_the_leaving_atom": 112}, {"atoms": "Si2–F6", "group": "F", "length_ang": 2.392, "bond_order": 0.14, "charge": -0.67, "hydrogen_bonds_accepted": 2, "angle_from_the_leaving_atom": 180}], "other_imaginary_modes_counted_as_real_per_cm": ["56i", "31i"]}, {"point": "intermediate 1", "what": "an adduct", "molecules": "Si₃H₆F₃⁻ + 2 H₂O", "free_energy_at_25_C_kJ_per_mol": {"ωB97M-V": -28.9, "PBE0-D3(BJ)": -19.8, "r²SCAN-D4": -26.6, "LC-ωPBE-D3(BJ)": -19.8, "CCSD(T)": -22.9, "ωB97M-V in C-PCM": -29.8}, "energy_without_thermal_terms_by_ωB97M-V_kJ_per_mol": -88.7, "centre": "Si2", "centre's_charge": 1.22, "centre's_neighbours": [{"atoms": "Si2–Si5", "group": "SiH₃, which leaves", "length_ang": 2.354, "bond_order": 0.92, "charge": 0.32}, {"atoms": "Si2–F1", "group": "F", "length_ang": 1.731, "bond_order": 0.47, "charge": -0.66, "hydrogen_bonds_accepted": 0, "angle_from_the_leaving_atom": 94}, {"atoms": "Si2–F3", "group": "F", "length_ang": 1.67, "bond_order": 0.57, "charge": -0.59, "hydrogen_bonds_accepted": 1, "angle_from_the_leaving_atom": 117}, {"atoms": "Si2–Si4", "group": "SiH₃", "length_ang": 2.355, "bond_order": 0.92, "charge": 0.3, "angle_from_the_leaving_atom": 126}, {"atoms": "Si2–F6", "group": "F", "length_ang": 1.806, "bond_order": 0.4, "charge": -0.64, "hydrogen_bonds_accepted": 1, "angle_from_the_leaving_atom": 86}]}, {"point": "saddle 2", "what": "Between the two ends of its descents, Si2–O8 forms and Si2–Si5 breaks.", "unstable_mode_per_cm": "41i", "that_mode_mostly_changes": ["Si2–O8", "Si2–Si5"], "free_energy_at_25_C_kJ_per_mol": {"ωB97M-V": 29.1, "PBE0-D3(BJ)": 43.8, "r²SCAN-D4": 32.4, "LC-ωPBE-D3(BJ)": 57.7, "CCSD(T)": 38.2, "ωB97M-V in C-PCM": 23.4}, "energy_without_thermal_terms_by_ωB97M-V_kJ_per_mol": -28.2, "centre": "Si2", "centre's_charge": 1.62, "centre's_neighbours": [{"atoms": "Si2–Si5", "group": "SiH₃, which leaves", "length_ang": 3.573, "bond_order": 0.08, "charge": -0.28}, {"atoms": "Si2–F1", "group": "F", "length_ang": 1.62, "bond_order": 0.62, "charge": -0.59, "hydrogen_bonds_accepted": 0, "angle_from_the_leaving_atom": 178}, {"atoms": "Si2–F3", "group": "F", "length_ang": 1.607, "bond_order": 0.64, "charge": -0.57, "hydrogen_bonds_accepted": 0, "angle_from_the_leaving_atom": 77}, {"atoms": "Si2–Si4", "group": "SiH₃", "length_ang": 2.319, "bond_order": 0.94, "charge": 0.35, "angle_from_the_leaving_atom": 69}, {"atoms": "Si2–F6", "group": "F", "length_ang": 1.621, "bond_order": 0.61, "charge": -0.59, "hydrogen_bonds_accepted": 0, "angle_from_the_leaving_atom": 81}, {"atoms": "Si2–O8", "group": "OH₂", "length_ang": 2.823, "bond_order": 0.08, "charge": -0.8, "hydrogen_bonds_accepted": 0, "angle_from_the_leaving_atom": 99}]}, {"point": "intermediate 2", "what": "an intermediate with the bond broken and a new group on the centre", "molecules": "Si₂H₅OF₃ + SiH₃⁻ + H₂O", "free_energy_at_25_C_kJ_per_mol": {"ωB97M-V": 24.7, "PBE0-D3(BJ)": 37.2, "r²SCAN-D4": 25.0, "LC-ωPBE-D3(BJ)": 50.0, "CCSD(T)": 36.3, "ωB97M-V in C-PCM": 19.2}, "energy_without_thermal_terms_by_ωB97M-V_kJ_per_mol": -34.7, "centre": "Si2", "centre's_charge": 1.64, "centre's_neighbours": [{"atoms": "Si2–Si5", "group": "SiH₃, which leaves", "length_ang": 4.319, "bond_order": 0, "charge": -0.28}, {"atoms": "Si2–F1", "group": "F", "length_ang": 1.632, "bond_order": 0.6, "charge": -0.6, "hydrogen_bonds_accepted": 0, "angle_from_the_leaving_atom": 169}, {"atoms": "Si2–F3", "group": "F", "length_ang": 1.63, "bond_order": 0.61, "charge": -0.59, "hydrogen_bonds_accepted": 0, "angle_from_the_leaving_atom": 65}, {"atoms": "Si2–Si4", "group": "SiH₃", "length_ang": 2.339, "bond_order": 0.91, "charge": 0.3, "angle_from_the_leaving_atom": 63}, {"atoms": "Si2–F6", "group": "F", "length_ang": 1.682, "bond_order": 0.53, "charge": -0.63, "hydrogen_bonds_accepted": 0, "angle_from_the_leaving_atom": 97}, {"atoms": "Si2–O7", "group": "OH₂", "length_ang": 1.963, "bond_order": 0.37, "charge": -0.72, "hydrogen_bonds_accepted": 0, "angle_from_the_leaving_atom": 85}]}, {"point": "saddle 3", "what": "Between the two ends of its descents, H15 moves from O7 to O8 and H17 moves from O8 to Si5.", "unstable_mode_per_cm": "793i", "that_mode_mostly_changes": ["O8–H15", "O7–H15"], "free_energy_at_25_C_kJ_per_mol": {"ωB97M-V": 25.1, "PBE0-D3(BJ)": 31.7, "r²SCAN-D4": 15.7, "LC-ωPBE-D3(BJ)": 44.5, "CCSD(T)": 39.7, "ωB97M-V in C-PCM": 19.4}, "energy_without_thermal_terms_by_ωB97M-V_kJ_per_mol": -23.3, "centre": "Si2", "centre's_charge": 1.65, "centre's_neighbours": [{"atoms": "Si2–Si5", "group": "SiH₃, which leaves", "length_ang": 4.444, "bond_order": 0, "charge": -0.19}, {"atoms": "Si2–F1", "group": "F", "length_ang": 1.643, "bond_order": 0.59, "charge": -0.6, "hydrogen_bonds_accepted": 0, "angle_from_the_leaving_atom": 166}, {"atoms": "Si2–F3", "group": "F", "length_ang": 1.642, "bond_order": 0.59, "charge": -0.6, "hydrogen_bonds_accepted": 0, "angle_from_the_leaving_atom": 65}, {"atoms": "Si2–Si4", "group": "SiH₃", "length_ang": 2.347, "bond_order": 0.89, "charge": 0.28, "angle_from_the_leaving_atom": 62}, {"atoms": "Si2–F6", "group": "F", "length_ang": 1.707, "bond_order": 0.5, "charge": -0.64, "hydrogen_bonds_accepted": 0, "angle_from_the_leaving_atom": 102}, {"atoms": "Si2–O7", "group": "OH₂", "length_ang": 1.839, "bond_order": 0.47, "charge": -0.79, "hydrogen_bonds_accepted": 0, "angle_from_the_leaving_atom": 79}], "other_changing_bonds": [{"atoms": "Si5–H17", "length_ang": 2.07, "bond_order": 0.34}, {"atoms": "O7–H15", "length_ang": 1.205, "bond_order": 0.42}, {"atoms": "O8–H15", "length_ang": 1.215, "bond_order": 0.42}, {"atoms": "O8–H17", "length_ang": 1.088, "bond_order": 0.56}]}, {"point": "the products' complex", "molecules": "Si₂H₄OF₃⁻ + SiH₄ + H₂O", "free_energy_at_25_C_kJ_per_mol": {"ωB97M-V": -145.2, "PBE0-D3(BJ)": -116.0, "r²SCAN-D4": -135.4, "LC-ωPBE-D3(BJ)": -127.0, "CCSD(T)": -137.9, "ωB97M-V in C-PCM": -150.0}, "energy_without_thermal_terms_by_ωB97M-V_kJ_per_mol": -200.7, "centre": "Si2", "centre's_charge": 1.66, "centre's_neighbours": [{"atoms": "Si2–Si5", "group": "SiH₄, which leaves", "length_ang": 4.148, "bond_order": 0, "charge": 0.57}, {"atoms": "Si2–F1", "group": "F", "length_ang": 1.654, "bond_order": 0.58, "charge": -0.61, "hydrogen_bonds_accepted": 0}, {"atoms": "Si2–F3", "group": "F", "length_ang": 1.715, "bond_order": 0.48, "charge": -0.66, "hydrogen_bonds_accepted": 0}, {"atoms": "Si2–Si4", "group": "SiH₃", "length_ang": 2.35, "bond_order": 0.88, "charge": 0.25}, {"atoms": "Si2–F6", "group": "F", "length_ang": 1.742, "bond_order": 0.46, "charge": -0.67, "hydrogen_bonds_accepted": 0}, {"atoms": "Si2–O7", "group": "OH", "length_ang": 1.682, "bond_order": 0.69, "charge": -0.87, "hydrogen_bonds_accepted": 1}]}], "barrier": {"at_25_C_kJ_per_mol": {"ωB97M-V": 58.0, "PBE0-D3(BJ)": 63.6, "r²SCAN-D4": 59.0, "LC-ωPBE-D3(BJ)": 77.5, "CCSD(T)": 62.6, "ωB97M-V in C-PCM": 53.2}, "range_over_the_methods_kJ_per_mol": 24.3, "that_range_as_percent_of_ωB97M-V's_barrier": 42, "by_ωB97M-V_it_runs": "from intermediate 1 to saddle 2", "its_parts_by_ωB97M-V_kJ_per_mol": {"energy_in_a_vacuum": 67.0, "the_continuum": -6.5, "zero_point_energy": -4.1, "thermal_enthalpy": -1.5, "minus_T_times_entropy": 3.2}, "the_same_rise_by_the_structures'_B3LYP-D4_kJ_per_mol": 75.3}, "rates": [{"celsius": 25, "barrier_by_ωB97M-V_kJ_per_mol": 58.0, "log10_of_the_rate_per_second_with_1_mol_per_L_of_etchant": {"ωB97M-V": 2.6, "PBE0-D3(BJ)": 1.7, "r²SCAN-D4": 2.5, "LC-ωPBE-D3(BJ)": -0.8, "CCSD(T)": 1.8, "ωB97M-V in C-PCM": 3.5}, "log10_of_the_dilute_rate_constant_from_the_separate_reactants_by_ωB97M-V_L_per_mol_s": 7.7}, {"celsius": 80, "barrier_by_ωB97M-V_kJ_per_mol": 58.4, "log10_of_the_rate_per_second_with_1_mol_per_L_of_etchant": {"ωB97M-V": 4.2, "PBE0-D3(BJ)": 3.4, "r²SCAN-D4": 4.1, "LC-ωPBE-D3(BJ)": 1.4, "CCSD(T)": 3.4, "ωB97M-V in C-PCM": 4.9}}], "another_path": {"mechanism": "associative: the centre takes a new group, and the bond breaks afterwards", "points": ["the reactants' complex", "saddle 1", "intermediate 1", {"point": "held point 1", "what": "No lower saddle was found for this part, in which Si2–Si5 breaks. In its place this is the structure relaxed with Si2–Si5 held apart, from which DFT falls to the bonded side when it's let go.", "force_left_on_that_bond_eV_per_ang": 0.11, "free_energy_at_25_C_kJ_per_mol": {"ωB97M-V": 29.8, "PBE0-D3(BJ)": 40.7, "r²SCAN-D4": 33.0, "LC-ωPBE-D3(BJ)": 55.6, "CCSD(T)": 34.3, "ωB97M-V in C-PCM": 26.4}, "energy_without_thermal_terms_by_ωB97M-V_kJ_per_mol": -18.1, "centre": "Si2", "centre's_charge": 1.66, "centre's_neighbours": [{"atoms": "Si2–Si5", "group": "SiH₃, which leaves", "length_ang": 3.816, "bond_order": 0.06, "charge": -0.29}, {"atoms": "Si2–F1", "group": "F", "length_ang": 1.614, "bond_order": 0.63, "charge": -0.58, "hydrogen_bonds_accepted": 0, "angle_from_the_leaving_atom": 174}, {"atoms": "Si2–F3", "group": "F", "length_ang": 1.605, "bond_order": 0.64, "charge": -0.58, "hydrogen_bonds_accepted": 0, "angle_from_the_leaving_atom": 74}, {"atoms": "Si2–Si4", "group": "SiH₃", "length_ang": 2.331, "bond_order": 0.94, "charge": 0.34, "angle_from_the_leaving_atom": 67}, {"atoms": "Si2–F6", "group": "F", "length_ang": 1.604, "bond_order": 0.64, "charge": -0.57, "hydrogen_bonds_accepted": 0, "angle_from_the_leaving_atom": 83}]}, {"point": "intermediate 3", "what": "an intermediate with the bond broken and a new group on the centre", "molecules": "Si₂H₃F₃ + SiH₃⁻ + 2 H₂O", "free_energy_at_25_C_kJ_per_mol": {"ωB97M-V": 25.7, "PBE0-D3(BJ)": 43.0, "r²SCAN-D4": 31.5, "LC-ωPBE-D3(BJ)": 56.2, "CCSD(T)": 34.8, "ωB97M-V in C-PCM": 20.1}, "energy_without_thermal_terms_by_ωB97M-V_kJ_per_mol": -30.4, "centre": "Si2", "centre's_charge": 1.65, "centre's_neighbours": [{"atoms": "Si2–Si5", "group": "SiH₃, which leaves", "length_ang": 4.089, "bond_order": 0, "charge": -0.3}, {"atoms": "Si2–F1", "group": "F", "length_ang": 1.612, "bond_order": 0.63, "charge": -0.58, "hydrogen_bonds_accepted": 0, "angle_from_the_leaving_atom": 163}, {"atoms": "Si2–F3", "group": "F", "length_ang": 1.627, "bond_order": 0.6, "charge": -0.6, "hydrogen_bonds_accepted": 0, "angle_from_the_leaving_atom": 94}, {"atoms": "Si2–Si4", "group": "SiH₃", "length_ang": 2.325, "bond_order": 0.94, "charge": 0.35, "angle_from_the_leaving_atom": 68}, {"atoms": "Si2–F6", "group": "F", "length_ang": 1.605, "bond_order": 0.64, "charge": -0.57, "hydrogen_bonds_accepted": 0, "angle_from_the_leaving_atom": 61}], "imaginary_modes_counted_as_real_per_cm": ["33i"]}, {"point": "held point 2", "what": "No lower saddle was found for this part, in which Si2–O8 forms and H15 moves from O8 to Si5. In its place this is the structure relaxed with Si2–O8 held apart, from which DFT falls to the bonded side when it's let go.", "force_left_on_that_bond_eV_per_ang": 0.02, "free_energy_at_25_C_kJ_per_mol": {"ωB97M-V": 31.9, "PBE0-D3(BJ)": 45.3, "r²SCAN-D4": 36.0, "LC-ωPBE-D3(BJ)": 59.2, "CCSD(T)": 36.6, "ωB97M-V in C-PCM": 28.4}, "energy_without_thermal_terms_by_ωB97M-V_kJ_per_mol": -16.2, "centre": "Si2", "centre's_charge": 1.67, "centre's_neighbours": [{"atoms": "Si2–Si5", "group": "SiH₃, which leaves", "length_ang": 4.332, "bond_order": 0, "charge": -0.3}, {"atoms": "Si2–F1", "group": "F", "length_ang": 1.601, "bond_order": 0.65, "charge": -0.57, "hydrogen_bonds_accepted": 0, "angle_from_the_leaving_atom": 60}, {"atoms": "Si2–F3", "group": "F", "length_ang": 1.604, "bond_order": 0.65, "charge": -0.58, "hydrogen_bonds_accepted": 0, "angle_from_the_leaving_atom": 121}, {"atoms": "Si2–Si4", "group": "SiH₃", "length_ang": 2.334, "bond_order": 0.93, "charge": 0.34, "angle_from_the_leaving_atom": 60}, {"atoms": "Si2–F6", "group": "F", "length_ang": 1.609, "bond_order": 0.64, "charge": -0.58, "hydrogen_bonds_accepted": 0, "angle_from_the_leaving_atom": 134}, {"atoms": "Si2–O8", "group": "OH₂", "length_ang": 3.369, "bond_order": 0, "charge": -0.79, "hydrogen_bonds_accepted": 1, "angle_from_the_leaving_atom": 49}]}, "the products' complex"], "barrier_at_25_C_kJ_per_mol": {"ωB97M-V": 60.8, "PBE0-D3(BJ)": 65.1, "r²SCAN-D4": 62.6, "LC-ωPBE-D3(BJ)": 79.0, "CCSD(T)": 59.6, "ωB97M-V in C-PCM": 58.3}}, "other_minima": [{"point": "intermediate 4", "what": "an adduct", "molecules": "Si₃H₇OF₂⁻ + HF + H₂O", "free_energy_at_25_C_kJ_per_mol": {"ωB97M-V": -2.6, "PBE0-D3(BJ)": 1.9, "r²SCAN-D4": -3.5, "LC-ωPBE-D3(BJ)": 2.5, "CCSD(T)": 4.9, "ωB97M-V in C-PCM": -12.0}, "energy_without_thermal_terms_by_ωB97M-V_kJ_per_mol": -61.0, "centre": "Si2", "centre's_charge": 1.19, "centre's_neighbours": [{"atoms": "Si2–Si5", "group": "SiH₃, which leaves", "length_ang": 2.357, "bond_order": 0.91, "charge": 0.3}, {"atoms": "Si2–F1", "group": "F", "length_ang": 1.805, "bond_order": 0.4, "charge": -0.65, "hydrogen_bonds_accepted": 1, "angle_from_the_leaving_atom": 91}, {"atoms": "Si2–F3", "group": "F", "length_ang": 1.744, "bond_order": 0.45, "charge": -0.67, "hydrogen_bonds_accepted": 0, "angle_from_the_leaving_atom": 89}, {"atoms": "Si2–Si4", "group": "SiH₃", "length_ang": 2.356, "bond_order": 0.91, "charge": 0.3, "angle_from_the_leaving_atom": 124}, {"atoms": "Si2–O8", "group": "OH", "length_ang": 1.707, "bond_order": 0.66, "charge": -0.83, "hydrogen_bonds_accepted": 1, "angle_from_the_leaving_atom": 118}]}], "net_reaction": {"about": "That bond's reaction with the neutral reagent, between separate molecules in the continuum with no explicit water, each at 1 mol/L but for water, which is pure. Against eight measured equilibria, ωB97M-V's net reactions are 28 kJ/mol (109%) too favourable for the four in which HF replaces a borate's OH, and 6 (47%) off on average for the rest. Against the NBS tables (Wagman et al., J. Phys. Chem. Ref. Data 11, Suppl. 2, 1982), ωB97M-V in SMD hydrates a lone HF 14 kJ/mol (43%) too weakly, and a water 4 kJ/mol (16%) too strongly, which by itself makes the side with HF too high.", "smiles": "F + F[Si](F)([SiH3])[SiH3] >> F[Si](F)(F)[SiH3] + [SiH4]", "free_energy_at_25_C_kJ_per_mol": {"ωB97M-V": -158.3, "PBE0-D3(BJ)": -135.7, "r²SCAN-D4": -154.2, "LC-ωPBE-D3(BJ)": -142.3, "CCSD(T)": -155.2, "ωB97M-V in C-PCM": -159.9}, "energy_without_thermal_terms_by_ωB97M-V_kJ_per_mol": -152.3}, "other_saddles_or_held_points": {"about": "These are the structures' own B3LYP-D4 energies, with no thermal terms, above the reactants' complex. None is on the paths above.", "list": [{"between": ["intermediate 4", "intermediate 1"], "is_a_saddle": true, "energy_kJ_per_mol": 7.7, "changing_bonds_ang": ["Si–F 3.25", "Si–O 2.69"]}, {"between": ["intermediate 3", "intermediate 2"], "is_a_saddle": true, "energy_kJ_per_mol": 39.0, "changing_bonds_ang": ["Si–O 2.28"]}, {"between": ["the products' complex", "an adduct"], "is_a_saddle": true, "energy_kJ_per_mol": 53.3, "changing_bonds_ang": ["Si–Si 3.27", "Si–H 2.64"]}]}, "starts_in_the_search": 8133, "series": ["Si–SiH₃, with F or SiH₃ on the centre, in which what changes is the number of SiH₃ groups on the centre", "Si(SiH₃)–SiH₃, with H or F on the centre, in which what changes is the number of F groups on the centre", "Si(SiH₃)–SiH₃, with OH or F on the centre, in which what changes is the number of F groups on the centre", "MF₂ with two M′H₃ groups, one of which leaves, in which what changes is the elements M and M′", "Si(SiH₃)F₂–SiH₃ with each etchant"], "structures_ang": {"the separate cluster": ["F 0.910 0.989 1.767", "Si 0.670 0.075 0.439", "F 2.112 -0.649 0.212", "Si 0.292 1.518 -1.384", "Si -0.909 -1.588 0.980", "H 1.452 2.432 -1.536", "H -0.944 2.298 -1.127", "H 0.124 0.700 -2.611", "H -2.196 -0.929 1.316", "H -0.420 -2.374 2.141", "H -1.090 -2.474 -0.197"], "the reactants' complex": ["F -0.573 -2.883 0.304", "Si -0.896 -1.453 -0.424", "F -2.106 -1.984 -1.432", "Si 0.802 -0.820 -1.912", "Si -2.009 0.030 1.011", "F 1.662 1.504 1.602", "O 0.943 -0.811 1.068", "O 1.051 3.243 -0.184", "H 1.255 0.560 -1.610", "H 1.955 -1.750 -1.789", "H 0.319 -0.856 -3.320", "H -1.440 1.391 0.855", "H -3.463 0.091 0.696", "H -1.851 -0.409 2.421", "H 1.288 2.553 0.507", "H 0.901 -1.291 1.908", "H 0.936 2.736 -1.000", "H 1.226 0.149 1.299"], "saddle 1": ["F -0.724 1.746 -0.450", "Si 0.268 0.467 -0.652", "F -0.626 -0.805 -1.148", "Si 1.792 0.070 1.077", "Si 1.366 1.058 -2.667", "F -0.854 -0.142 1.371", "O -3.314 0.697 1.452", "O -1.228 -2.699 1.684", "H 1.718 -1.331 1.560", "H 1.601 1.024 2.197", "H 3.179 0.278 0.561", "H 2.280 -0.035 -3.104", "H 0.412 1.328 -3.780", "H 2.194 2.281 -2.468", "H -3.680 0.526 0.572", "H -2.369 0.385 1.397", "H -1.066 -1.727 1.540", "H -0.949 -3.120 0.858"], "intermediate 1": ["F 1.493 -2.004 -1.039", "Si 0.392 -1.010 -0.147", "F 1.674 -0.355 0.701", "Si -0.327 0.180 -2.047", "Si -0.719 -2.833 0.845", "F -0.702 0.043 0.831", "O -0.697 2.733 1.121", "O 2.097 2.486 0.849", "H 0.369 -0.197 -3.309", "H -0.152 1.649 -1.860", "H -1.784 -0.051 -2.265", "H -2.162 -2.813 0.467", "H -0.185 -4.169 0.461", "H -0.665 -2.741 2.332", "H -1.100 3.112 0.325", "H -0.778 1.761 1.004", "H 1.141 2.695 0.938", "H 2.104 1.514 0.792"], "saddle 2": ["F 0.126 3.110 -0.552", "Si 0.353 1.679 0.173", "F 1.629 1.088 -0.604", "Si -1.676 0.627 0.570", "Si 0.826 -1.522 1.689", "F 0.994 2.149 1.585", "O 0.304 -1.676 -1.676", "O -0.623 0.849 -2.342", "H -2.728 1.643 0.260", "H -1.920 -0.565 -0.259", "H -1.764 0.315 2.017", "H 2.060 -2.421 1.745", "H 1.196 -0.619 2.859", "H -0.122 -2.445 2.450", "H 0.443 -1.544 -0.697", "H 1.188 -1.885 -2.017", "H -0.015 1.286 -2.957", "H -0.270 -0.068 -2.245"], "intermediate 2": ["F -3.411 -0.317 0.032", "Si -1.897 0.289 -0.041", "F -1.506 0.652 -1.580", "Si -0.483 0.261 1.822", "Si 2.272 1.197 -0.707", "F -2.411 1.856 0.292", "O -1.379 -1.561 -0.445", "O 1.083 -1.859 -1.061", "H 0.425 -0.907 1.887", "H -1.385 0.214 3.009", "H 0.296 1.520 1.898", "H 3.024 1.616 0.554", "H 3.307 1.698 -1.715", "H 1.341 2.405 -0.780", "H -0.387 -1.716 -0.693", "H -1.913 -2.012 -1.122", "H 1.484 -0.927 -0.943", "H 1.542 -2.411 -0.407"], "saddle 3": ["F -3.461 -0.468 0.027", "Si -1.956 0.188 -0.024", "F -1.619 0.750 -1.530", "Si -0.527 0.280 1.836", "Si 2.331 1.107 -0.754", "F -2.580 1.711 0.431", "O -1.322 -1.471 -0.501", "O 1.021 -1.754 -1.031", "H 0.435 -0.844 1.947", "H -1.390 0.258 3.052", "H 0.225 1.561 1.854", "H 3.057 1.469 0.532", "H 3.407 1.530 -1.745", "H 1.435 2.330 -0.861", "H -0.155 -1.623 -0.757", "H -1.832 -1.931 -1.189", "H 1.494 -0.779 -0.935", "H 1.436 -2.314 -0.352"], "the products' complex": ["F -0.598 2.468 -2.204", "Si -0.421 1.114 -1.270", "F 1.281 1.319 -1.303", "Si -0.304 -0.981 -2.327", "Si 0.086 -1.681 1.752", "F -2.154 0.939 -1.244", "O -0.402 1.395 0.388", "O 1.683 2.071 2.040", "H 1.071 -1.536 -2.464", "H -1.123 -2.003 -1.616", "H -0.867 -0.879 -3.706", "H -1.326 -1.466 1.360", "H 0.235 -3.058 2.289", "H 0.474 -0.709 2.802", "H 0.944 1.815 1.438", "H -1.275 1.368 0.806", "H 0.971 -1.527 0.573", "H 1.726 1.351 2.686"], "held point 1": ["F -1.870 -0.847 3.170", "Si -1.385 -0.317 1.725", "F -2.767 -0.079 0.946", "Si -0.024 1.561 1.967", "Si -0.465 1.289 -1.612", "F -0.728 -1.625 1.069", "O 1.866 -0.916 -0.585", "O 1.168 -3.467 -1.373", "H 1.360 1.228 1.575", "H -0.592 2.684 1.193", "H -0.056 1.905 3.417", "H -1.875 1.827 -1.404", "H -0.628 0.875 -3.074", "H 0.220 2.630 -1.864", "H 1.410 -2.542 -1.124", "H 2.614 -0.559 -1.088", "H 0.633 -3.370 -2.175", "H 1.118 -0.276 -0.764"], "intermediate 3": ["F 3.022 -1.313 -0.082", "Si 1.547 -1.038 0.507", "F 1.562 -2.026 1.800", "Si -0.197 -1.737 -0.862", "Si -1.978 0.767 1.527", "F 1.598 0.392 1.235", "O 1.617 0.656 -1.421", "O -0.391 2.415 -0.913", "H -1.126 -0.635 -1.180", "H -0.916 -2.852 -0.199", "H 0.435 -2.246 -2.107", "H -1.222 -0.558 1.675", "H -3.364 0.140 1.357", "H -2.105 1.053 3.026", "H 0.891 1.323 -1.300", "H 1.591 0.404 -2.356", "H -0.912 2.006 -0.151", "H -0.053 3.250 -0.555"], "held point 2": ["F 0.047 0.160 1.893", "Si -0.385 -1.324 1.476", "F -1.988 -1.327 1.512", "Si 0.520 -2.256 -0.462", "Si 1.789 1.176 -1.314", "F 0.042 -2.209 2.751", "O -2.198 2.392 1.429", "O -1.497 0.914 -0.783", "H 0.383 -3.721 -0.250", "H 1.952 -1.895 -0.543", "H -0.250 -1.840 -1.650", "H 2.308 2.565 -1.693", "H 2.759 0.932 -0.160", "H 2.570 0.398 -2.373", "H -0.511 0.991 -0.984", "H -1.945 1.877 0.624", "H -1.936 1.163 -1.611", "H -1.660 2.004 2.136"], "intermediate 4": ["F 1.389 -0.270 0.404", "Si -0.378 0.091 0.341", "F -2.085 0.435 0.244", "Si 0.184 2.289 0.977", "Si -0.837 -1.634 1.880", "F -2.194 -0.206 -2.953", "O 2.211 -0.972 -2.073", "O -0.387 -0.286 -1.324", "H -0.961 3.243 1.036", "H 1.190 2.875 0.042", "H 0.817 2.298 2.329", "H -1.910 -2.537 1.369", "H 0.327 -2.496 2.234", "H -1.351 -1.063 3.161", "H 2.285 -0.730 -1.127", "H 2.689 -0.275 -2.548", "H -1.465 -0.231 -2.264", "H 0.476 -0.530 -1.729"]}, "run_times": ["search by a learned potential (OrbMol-v2) plus a model of solvation, 2 runs (11 to 18 atoms): 17 to 903 s each on 16 vCPUs (AMD EPYC, Intel Xeon).", "convergence of saddles, with the descents to their ends, by B3LYP-D4 in C-PCM water, in PySCF, 12 runs (18 atoms): 218 to 1,076 s each on 8 vCPUs (AMD EPYC, Intel Xeon).", "relaxation of the lowest candidates by B3LYP-D4 in C-PCM water, in PySCF, 8 runs (18 atoms): 37 to 1,296 s each on 8 vCPUs (AMD EPYC, Intel Xeon).", "vibrations by B3LYP-D4 in C-PCM water, in PySCF, 12 runs (18 atoms): 191 to 364 s each on 16 vCPUs (AMD EPYC, Intel Xeon).", "def2-TZVPD single points in PySCF, in four functionals in SMD water, and in ωB97M-V also in C-PCM and a vacuum, 20 runs (2 to 18 atoms): 11 to 651 s each on 4 vCPUs (AMD EPYC, Intel Xeon).", "relaxation of the lowest candidates by B3LYP-D4 in C-PCM water, in PySCF, 5 runs (2 to 11 atoms): 12 to 65 s each on 4 vCPUs (AMD EPYC, Intel Xeon).", "vibrations by B3LYP-D4 in C-PCM water, in PySCF, 5 runs (2 to 11 atoms): 7 to 132 s each on 4 vCPUs (AMD EPYC, Intel Xeon).", "search by a learned potential (OrbMol-v2) plus a model of solvation, 4 runs (2 to 8 atoms): 11 to 398 s each on 4 vCPUs (AMD EPYC)."]}